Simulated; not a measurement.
{"formula": "Ag3Au2Ga3", "space_group": "Cmcm", "property": "Bader charges", "method": {"name": "r²SCAN, with Bader's analysis of the density", "program": "our DFT code", "known_error": "In our tests on over 100 crystals, our DFT code's and VASP's mean charges of an element differed by 0.01 e in the median, and by about 0.3 e at most, in perchlorates, where our DFT code's match a calculation with all the electrons."}, "notes": ["Sites are numbered by element in the order of the structure's list, and are given only where an element's atoms differ by 0.05 e or more.", "A Bader charge is not an oxidation state: in a salt it's usually smaller, and in an alloy it also counts how the atoms share the space.", "Our own script averages the atoms' charges, and gives any maximum of the density on a bond between two like atoms of a non-metal or metalloid to those atoms.", "Electrons between the atoms, as in an electride, count as an atom's unless the density has a maximum there.", "The values leave out spin–orbit coupling."], "values": {"mean_charges_e": {"Ag": 0.04, "Au": -0.65, "Ga": 0.39}, "charges_of_unlike_sites_e": {"Ga1": 0.35, "Ga2": 0.41}, "mean_basin_volumes_Å3": {"Ag": 17.5, "Au": 20.6, "Ga": 14.9}}, "structure": {"cell": {"a": 3.091, "b": 10.553, "c": 16.988}, "sites": [["Ag", "4c", 0, 0.1268, 0.25], ["Ag", "8f", 0, 0.4735, 0.1342], ["Au", "8f", 0, 0.2585, 0.6151], ["Ga", "4c", 0, 0.8595, 0.25], ["Ga", "8f", 0, 0.1201, 0.015]], "relaxed_in": "r²SCAN", "starting_structure": "a calculated one from the Alexandria database"}, "ground_state": {"method": "r²SCAN", "program": "our DFT code", "energy_above_hull_meV_per_atom": 68, "magnetic_order": "none"}, "run_times": {"this_property": ["Our DFT code, r²SCAN single point with Bader charges (16 atoms, 441 k-points): 19 s on 16 vCPUs (AMD EPYC)."]}}